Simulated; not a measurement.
{"formula": "Ca8IrPd2", "space_group": "Cm", "property": "Bader charges", "method": {"name": "r²SCAN, with Bader's analysis of the density", "program": "our DFT code", "known_error": "In our tests on over 100 crystals, our DFT code's and VASP's mean charges of an element differed by 0.01 e in the median, and by about 0.3 e at most, in perchlorates, where our DFT code's match a calculation with all the electrons."}, "notes": ["Sites are numbered by element in the order of the structure's list, and are given only where an element's atoms differ by 0.05 e or more.", "A Bader charge is not an oxidation state: in a salt it's usually smaller, and in an alloy it also counts how the atoms share the space.", "Our own script averages the atoms' charges, and gives any maximum of the density on a bond between two like atoms of a non-metal or metalloid to those atoms.", "Electrons between the atoms, as in an electride, count as an atom's unless the density has a maximum there.", "The values leave out spin–orbit coupling."], "values": {"mean_charges_e": {"Ca": 1.1, "Ir": -3.27, "Pd": -2.76}, "charges_of_unlike_sites_e": {"Ca1": 1.16, "Ca2": 1.19, "Ca3": 1.18, "Ca4": 0.92, "Ca5": 1.12}, "mean_basin_volumes_Å3": {"Ca": 20.7, "Ir": 56.7, "Pd": 56.6}}, "structure": {"cell": {"a": 8.478, "b": 13.125, "c": 6.537, "beta": 112.89}, "sites": [["Ca", "2a", 0, 0, 0], ["Ca", "2a", 0.3122, 0, 0.6278], ["Ca", "4b", 0.1348, 0.3079, 0.7724], ["Ca", "4b", 0.3685, 0.3723, 0.3842], ["Ca", "4b", 0.4412, 0.1352, 0.1678], ["Ir", "2a", 0.6493, 0, 0.0146], ["Pd", "4b", 0.1897, 0.1872, 0.3663]], "relaxed_in": "r²SCAN", "starting_structure": "a calculated one from the Alexandria database"}, "ground_state": {"method": "r²SCAN", "program": "our DFT code", "energy_above_hull_meV_per_atom": 72, "magnetic_order": "none"}, "run_times": {"this_property": ["Our DFT code, r²SCAN single point with Bader charges (11 atoms, 270 k-points): 25 s on 16 vCPUs (Intel Xeon)."]}}